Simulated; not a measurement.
{"formula": "K2NpCl6", "space_group": "C2/m", "property": "orbital make-up of the electronic states", "method": {"name": "r²SCAN+U (U = 1 eV on Np), with Löwdin's projections of the states", "program": "dft", "known_error": "We haven't tested it with a U on an f shell, and without a U another choice of orbitals often changes a share by 10 to 60% of itself, and typically moves a centre by 0.1 eV, or by 0.3 for an early metal's d and 0.7 for a metal's p."}, "notes": ["The DFT code projects the states on free atoms' orbitals, made orthogonal by Löwdin's method, and our own script averages over energy, so counts and shares are approximate.", "A shell's centre is the mean energy of the middle 80% of its filled states, over all its element's atoms, and its marks are the means around their 10% and 90% points. Its count includes its share of the bonds, so a formally empty shell has one too.", "Energies are from the valence-band top, and states are counted down to −12 eV, or −17 for K 3p, Np 6d and Cl 3p. A shell may have gaps between its marks, so its centre is a mean and needn't be a level. Weight in a distant band can pull a mark far out, and the centre too.", "The U lowers the filled states of the shell that it acts on and raises the empty ones, so these figures depend on its size.", "In reality the 5f states of Np are much changed by spin–orbit coupling and by correlation, which are left out, so their figures are only a rough guide.", "The shares of the highest filled and the lowest empty state are means over any states that are degenerate with them. Those within 0.3 eV can differ, since a flatter band nearby can outweigh that state.", "The rest of the states lies in shells that aren't named, such as most elements' outer s, or in no orbital, as between the atoms. Most metals' empty p shells aren't projected on, so their neighbours' counts and shares take in part of that weight.", "The d shell of Np is wide enough to take in part of the neighbours' states, so its weight in the filled states can be too high.", "The remaining notes are on the crystal's structure and ground state.", "The ground state's moments on neptunium are the spins alone, without the orbital moments that spin–orbit coupling brings. The real moments on neptunium, and their order, may be quite different, or they may vanish.", "With spin–orbit coupling a gap in r²SCAN+U is usually too narrow, so it needn't be nearer the real one than the gap without.", "r²SCAN+U can choose the wrong magnetic order, or give one to a crystal that really has none."], "caution": "The crystal's structure or ground state is in some doubt; see the notes after the results.", "structure": {"cell": {"a": 12.748, "b": 7.268, "c": 7.477, "beta": 125.4}, "sites": [["K", "4i", 0.2425, 0, 0.7245], ["Np", "2a", 0, 0, 0], ["Cl", "4i", 0.2417, 0, 0.1436], ["Cl", "8j", 0.0513, 0.25, 0.2913]], "relaxed_in": "r²SCAN+U (U = 1 eV on Np)", "starting_structure": "a guess, made by putting other elements into another crystal's structure, and relaxing or resizing it with learned potentials"}, "values": {"filled_shells": {"K 3p": {"electrons_per_atom": 6.0, "centre_eV": -11.95, "lower_mark_eV": -12.0, "upper_mark_eV": -11.9}, "Np 6d": {"electrons_per_atom": 2.2, "centre_eV": null, "lower_mark_eV": null, "upper_mark_eV": -2.0}, "Np 5f": {"electrons_per_atom": 3.8, "centre_eV": -0.73, "lower_mark_eV": -1.8, "upper_mark_eV": -0.1}, "Cl 3p": {"electrons_per_atom": 5.4, "centre_eV": -1.62, "lower_mark_eV": -2.6, "upper_mark_eV": -0.8}}, "shares_within_0.3_eV_of_the_valence_band_top_percent": {"Np 5f": 67, "Cl 3p": 33, "the rest": 1}, "shares_within_0.3_eV_of_the_conduction_band_bottom_percent": {"Np 5f": 84, "Cl 3p": 14, "the rest": 2}, "shares_of_the_highest_filled_state_percent": {"Np 5f": 58, "Cl 3p": 42, "the rest": 1}, "shares_of_the_lowest_empty_state_percent": {"Np 5f": 87, "Cl 3p": 10, "the rest": 2}, "other_spins_edge_below_the_valence_band_top_eV": 0.69, "other_spins_edge_above_the_conduction_band_bottom_eV": 0.67, "top_and_bottom_have_opposite_spins": false}, "ground_state": {"method": "r²SCAN+U", "program": "dft", "energy_above_hull_meV_per_atom": 14, "magnetic_order": "ferromagnetic", "kind_of_order_is_decided_in_this_method": false}, "notes_on_the_results": {"notes": ["Part of Np 6d lies far down, among the s bands, which pull its lower mark down to −13.9 eV, and can pull its centre too, which comes out at −4.50 eV, so neither is given as a value.", "The highest energy at which K 3p holds most of the states is −11.86 eV, and the next band begins 8.80 eV above that.", "The remaining notes are on the crystal's structure and ground state.", "The crystal lies 14 meV per atom above another structure of this formula, one from Alexandria in space group P2_1/c.", "The magnetic order is undecided, since the lowest states are too close to rank with confidence. The spins lie 7.3 Å or more apart and hardly couple, so they would be paramagnetic at all but the lowest temperatures.", "The gap depends on the order: in r²SCAN+U and on the same k-points, another state, with opposed spins and no net moment, has a gap that is 0.09 eV wider.", "The electrons with a U may settle in several states, and this is the lowest that a search found in this cell."]}, "run_times": {"this_property": ["r²SCAN+U single point with density of states (9 atoms, 5×5×5 k-mesh, 10×10×10 k-mesh for the density of states, spin-polarised): 1.7 min on 16 vCPUs (Intel Xeon)."]}}